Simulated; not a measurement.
{"formula": "SiO2", "space_group": "C2/c", "property": "surface energy and band edges", "of": {"face": "(1 1 -2)", "termination": "O, with O at 0.54 Å beneath it as cut"}, "method": {"name": "r²SCAN on a slab, with HSE06 for the band edges that are marked so", "program": "dft", "known_error": "In our tests on ten faces, ionisation energies were on average 0.4 eV off in HSE06 and 0.8 in r²SCAN, and up to 1.1 and 1.7 too low (MgO), and seven faces' affinities 0.3 and 0.4 eV off on average, and up to 0.9 and 1.2; the surface energy is untested."}, "notes": ["The cut parts groups that share a corner in the crystal, and leaves the bridging O on only one of them. Such a face may bond again in a way that wasn't found, and lie much lower.", "The band edges are the crystal's own, and leave out the face's states in the gap.", "The cut isn't flat, but goes round some atoms.", "The cut breaks 4.4 Si–O (1.61 to 1.62 Å) bonds per nm², for the two new faces together.", "The slab is bare and stoichiometric. A learned potential (PET-OMat) chose its cut and starting positions, from which r²SCAN relaxed it, with its middle held. A reconstruction may have been missed.", "The remaining notes are on the crystal's structure and ground state.", "The gap in r²SCAN is typically 20 to 30% too narrow, by our tests."], "caution": "Some of these results are doubtful; see the notes after them.", "structure": {"cell": {"a": 13.871, "b": 4.958, "c": 17.311, "beta": 106.3}, "sites": [["Si", "8f", 0.0203, 0.086, 0.0922], ["Si", "8f", 0.0572, 0.4323, 0.8391], ["Si", "8f", 0.2407, 0.2089, 0.1956], ["O", "4a", 0, 0, 0], ["O", "4e", 0, 0.4567, 0.25], ["O", "8f", 0.0005, 0.1658, 0.6446], ["O", "8f", 0.0537, 0.3337, 0.4031], ["O", "8f", 0.1351, 0.1811, 0.1277], ["O", "8f", 0.1724, 0.3631, 0.846], ["O", "8f", 0.2456, 0.0155, 0.2717]], "relaxed_in": "r²SCAN", "starting_structure": "a calculated one from the Materials Project", "slab": {"atoms": 180, "thickness_A": 21.2, "surface_cell": {"a": 7.37, "b": 18.32, "gamma": 88.3}}}, "values": {"surface_energy_J_per_m2": 1.41, "ionisation_energy_eV": 8.67, "electron_affinity_eV": 2.27, "ionisation_energy_hse06_eV": 9.51, "electron_affinity_hse06_eV": 2.03, "gap_at_face_eV": 0.43, "filled_surface_states_above_valence_top_eV": 3.47, "empty_surface_states_below_conduction_bottom_eV": 2.5, "tensile_surface_stress_averaged_over_directions_N_per_m": 2.1, "outer_atoms_move_out_from_slab_middle_A": {"O": -0.63}}, "measured": ["Measured on SiO2 (phase not stated): electron affinity 0.9 eV.", "Measured on SiO2 (amorphous): electron affinity 0.9 eV (298 K).", "Measured on SiO2 (amorphous): ionisation energy 9.4 eV.", "Measured on SiO2 (amorphous): mean surface energy 0.259 J/m² (296 K, surface enthalpy, dried precipitated silica gel, heat of solution calorimetry).", "Measured on SiO2 (phase not stated): mean surface energy 0.287 J/m²."], "ground_state": {"method": "r²SCAN", "program": "dft", "energy_above_hull_meV_per_atom": 12, "magnetic_order": "none"}, "notes_on_the_results": {"notes": ["Relaxing forms new Si–O bonds of 1.66 Å in place of severed ones.", "It moves O atoms by up to 2.1 Å, so the values are of a face that has rearranged, and may no longer end as it was cut.", "The face's states suggest that broken Si–O bonds are left dangling, and a face that rebonds can have a far lower energy and other band edges.", "The gap is wider than any in our tests, so the band edges may be off by more than in those.", "The surface stress isn't converged with thickness: a thinner slab gives 0.9 N/m.", "The remaining notes are on the crystal's structure and ground state.", "The crystal's relaxation began in space group P2_1/c with 72 atoms in the primitive cell, and ended within 0.03 Å of the higher symmetry of space group C2/c.", "The crystal lies 12 meV per atom above another structure of this formula, a measured one (COD 9005017) in space group P3_221."]}, "run_times": {"this_property": ["The learned potential PET-OMat, first guess at the structure, which DFT may not use (36 atoms): 14 s on 4 vCPUs (Intel Xeon).", "The learned potential PET-OMat, screening and relaxations of candidate slabs, 3 runs (at most 128 atoms): from 2.5 min (1 face) to 11 min (12 faces) on 16 vCPUs, summing to 21 min.", "r²SCAN relaxation in a fixed cell, 6 runs (cell with vacuum): from 38 s (72 atoms, 4 k-points, 7 steps) to 13 min (180 atoms, 10 k-points, 11 steps) on 16 vCPUs, summing to 23 min.", "r²SCAN single point, 14 runs: from 10 s (36 atoms, 30 k-points) to 8.5 min (180 atoms, 24 k-points, cell with vacuum) on 16 vCPUs, summing to 26 min.", "r²SCAN single point with band energies, 2 runs (cell with vacuum): 1.8 min (108 atoms, 10 k-points, bands at 18 k-points) and 10 min (180 atoms, 24 k-points, bands at 11 k-points) on 16 vCPUs (Intel Xeon).", "r²SCAN single point with band energies, 2 runs (36 atoms, bands at 1 k-point): 20 s (12 k-points) and 20 s (15 k-points) on 4 vCPUs (Intel Xeon).", "HSE06 single point, 3 runs: from 20 s (36 atoms, 12 k-points) to 16 min (108 atoms, 6 k-points, cell with vacuum) on 16 vCPUs (Intel Xeon), summing to 18 min.", "Together these used 27 vCPU-hours.", "These runs were for 4 cuts of its faces together."]}}